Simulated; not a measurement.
{"formula": "NaB(OH)4", "space_group": "P2_1/c", "property": "spin–orbit splittings at the band edges", "method": {"name": "r²SCAN with spin–orbit coupling", "program": "dft", "known_error": "In our tests on 11 semiconductors with no atom heavier than tellurium, r²SCAN's split-off energies were typically 5% under the measured ones (in Carrier and Wei, arXiv:cond-mat/0403409), while its gaps are usually too narrow, and its spin splittings have had only one test against measurement (Sakano et al., arXiv:1205.3005)."}, "notes": ["The bands, and so the gap, were made self-consistent with spin–orbit coupling, with no atom moved.", "The crystal has an inversion, which with time reversal keeps every level twofold, so no band's spins are split.", "The remaining notes are on the crystal's structure and ground state.", "The gap in r²SCAN+rVV10 is typically 20 to 30% too narrow, by our tests."], "structure": {"cell": {"a": 6.071, "b": 10.297, "c": 5.808, "beta": 112.44}, "sites": [["Na", "4e", 0.2438, 0.0205, 0.2521], ["H", "4e", -0.0255, 0.621, 0.9204], ["H", "4e", 0.1349, 0.6903, 0.4295], ["H", "4e", 0.3872, 0.0919, 0.8506], ["H", "4e", 0.489, 0.7521, 0.3599], ["B", "4e", 0.2763, 0.5918, 0.2244], ["O", "4e", 0.1422, 0.5983, 0.3858], ["O", "4e", 0.1421, 0.6458, 0.9747], ["O", "4e", 0.3323, 0.0457, 0.6909], ["O", "4e", 0.4917, 0.161, 0.1657]], "relaxed_in": "r²SCAN+rVV10", "starting_structure": "a measured one from the Crystallography Open Database"}, "values": {"r²SCAN_gap_without_the_coupling_eV": 5.89, "r²SCAN_gap_with_the_coupling_eV": 5.89, "valence_top_at": "Γ", "conduction_bottom_at": "Γ", "valence_spin_splitting_meV": 0, "valence_spin_splitting_coefficient_α_eV_Å": 0, "conduction_spin_splitting_meV": 0, "conduction_spin_splitting_coefficient_α_eV_Å": 0}, "ground_state": {"method": "r²SCAN+rVV10", "program": "dft", "energy_above_hull_meV_per_atom": 0, "magnetic_order": "none"}, "notes_on_the_results": {"notes": ["Without the coupling, neither edge is a threefold level that lies clear of the other bands, so no split-off energy is given.", "The remaining notes are on the crystal's structure and ground state.", "Its volume ends 6% smaller than in the measured structure from which it began. The calculation leaves out thermal and zero-point expansion."]}, "run_times": {"this_property": ["r²SCAN single point (40 atoms, 32 k-points): 13 s on 4 vCPUs (AMD EPYC).", "r²SCAN single point (40 atoms, 126 k-points): 9 s on 16 vCPUs (AMD EPYC).", "r²SCAN single point with band energies, 2 runs (40 atoms, 32 k-points): 7 s (bands at 5 k-points) and 12 s (bands at 94 k-points) on 16 vCPUs (AMD EPYC).", "r²SCAN+SOC single point with band energies (40 atoms, 32 k-points, with a search for the band edges over many further k-points): 18 s on 16 vCPUs (AMD EPYC).", "Together these used 13 vCPU-minutes."]}}